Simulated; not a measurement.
{"formula": "SnMoO2", "space_group": "P2/c", "property": "altermagnetism and spin splitting", "method": {"name": "r²SCAN+U+rVV10 (U = 2.7 eV on Mo)", "program": "our DFT code", "known_error": "Its classing of a given order agreed with a second analysis for all 137 antiferromagnets in our tests, so it is as sure as the calculated order and structure."}, "notes": ["These values belong to the calculated collinear order, which may well not be the real one, and another order would have others.", "In the calculated order, spins are opposed in all of the Mo–Mo pairs at 3.19 Å and in none at 3.27 Å. The real crystal's pattern can be another.", "The values leave out spin–orbit coupling.", "The remaining notes are on the crystal's structure and ground state.", "r²SCAN+U+rVV10 can choose the wrong magnetic order, or give one to a crystal that really has none.", "In r²SCAN+U, our DFT code puts Mo₂O₃, of which our lists have no measured sample, 0.2 eV per Mo below a mixture of Mo and MoO₂, while VASP, whose U acts on differently defined d orbitals, puts it 0.1 above. So the energy of a reaction in which trivalent Mo changes its valence is unsure by a few tenths of an eV per Mo, which can bear on the energy above the hull."], "caution": "The crystal's structure or ground state is in some doubt; see the notes after the results.", "structure": {"cell": {"a": 6.972, "b": 3.18, "c": 5.63, "beta": 106.07}, "sites": [["Sn", "2e", 0, 0.2299, 0.25], ["Mo", "2f", 0.5, 0.7373, 0.25], ["O", "4g", 0.3407, 0.2366, 0.3658]], "relaxed_in": "r²SCAN+U+rVV10 (U = 2.7 eV on Mo)", "starting_structure": "a calculated one from the Alexandria database"}, "values": {"is_altermagnet": false, "largest_spin_moment_within_a_sphere_μB": 1.75}, "ground_state": {"method": "r²SCAN+U+rVV10", "program": "our DFT code", "energy_above_hull_meV_per_atom": 67, "magnetic_order": "antiferromagnetic"}, "notes_on_the_results": {"notes": ["It isn't an altermagnet, since a translation takes one spin's atoms to the other's, which makes the two spins' bands the same at every k-point. None of the orders that were searched is one.", "The remaining notes are on the crystal's structure and ground state.", "The crystal's relaxation began in space group P3m1 with 4 atoms in the primitive cell, and didn't keep that symmetry.", "The crystal comes out as a metal with its U, which suits insulators: a U favours moments, and an order of charges or orbitals that would open a gap can be missed.", "A U works against bonds between atoms of Mo or W, and favours moments in their place: in our tests with r²SCAN, it removed the pairs of MoO₂'s measured structure, and took the real La₂Mo₂O₇ from 9 to 67 meV per atom above the hull. Here such atoms have moments and lie near enough to bond, so those moments, the structure and any gap may be false, and the crystal may seem more stable than it is."]}}